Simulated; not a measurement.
{"material": "amorphous SiO₂/largely crystalline HfO₂ with an oxide layer of Zr, at 10.9×10¹⁴ cations/cm²", "family": "thinner and thicker dipole layers between amorphous silica and largely crystalline hafnia", "design": {"dopant": "Zr", "codopant": null, "share": 50, "cations": 12}, "added_cations_1e14_per_cm2": {"Zr": 10.88}, "method": "Learned potentials made this structure. NEP89 quenched the two films, and PET-MAD relaxed them, and then, with every mass set to 25 u, melted the middle of the stack at 5000 K, held it at 3200 K for 4.5 ps, cooled it to 1400 K in 9 ps and then to 100 K, and relaxed it. r²SCAN at 500 eV (PAW, Γ point, dipole correction) then relaxed it for up to 12 steps, towards 0.12 eV/Å. Atoms tagged 0 stayed where the potentials put them, and those tagged 2 moved as one body. The undoped stacks' and crystalline oxides' values were calculated beforehand in the DFT code, with the same PAW files. A threshold shift is the vacuum step of a blank, which is the same stack with a layer of HfO₂, less this stack's. The blank's layer has as many cations as this one. What HSE06 adds to the blank is taken from a blank with eight. No cell was tested for whether bonds still join the silica to the hafnia.", "check_against_measurements": "At this dose the method failed its check. With La, Al and Y, mean shifts from the blank were 0.37 V off, where predicting no shift gives 0.29, though the three came out in the measured order. From the stack with no layer, which wasn't the check's zero, they were 0.20 V off. The measured values were interpolated or scaled from other doses, and the other elements and quantities are unchecked at this one. No measured shift was compared for Zr.", "limits": "There is no silicon channel, gate metal or fixed charge, and the layer was put at the interface by hand. The potentials have no explicit long-range electrostatics. PET-MAD's energies favour large dipoles more than r²SCAN's do, so it probably exaggerates differences between layers. The slab's free faces can set its gap. The melt's height is fixed by an assumed volume for each oxide, which the added thickness mostly repeats.", "note": "This is one small glass. Its step scatters from glass to glass by 0.6 to 1.2 V, depending on the layer, so only the mean of many is a prediction. A state's shares are as the DFT code divides it among the atoms, and another division would give other shares.", "zero_of_the_shifts": "The blank only adds HfO₂ to HfO₂, which should shift nothing, yet its vacuum step lies 0.41 ± 0.05 V from that of the stack with no layer, for an unknown cause. So the zero of these shifts is unsure by about that much, and those from the blank were mostly more negative than the measured ones. This layer's mean shift is negative from the blank and positive from the stack with no layer, so the calculation doesn't show which way it moves a threshold.", "threshold_shift_of_all_cells_V": {"mean": -0.118, "standard_error": 0.066, "cells": 128, "mean_from_the_stack_with_no_layer": 0.292}, "r2SCAN": {"vacuum_step_hafnia_less_silica_eV": -1.994, "slab_gap_eV": 4.022, "highest_filled_state_shares": {"Si": 0.03, "O": 0.96, "Hf": 0.0, "Zr": 0.01}, "lowest_empty_state_shares": {"Si": 0.0, "O": 0.35, "Hf": 0.07, "Zr": 0.58}, "threshold_shift_V": 0.233, "largest_force_left_eV_per_angstrom": 0.084, "dopants": {"Zr": {"effective_coordination_number": 5.41, "oxygen_bond_angstrom": 2.081, "share_of_its_oxygens_on_Si": 0.32, "share_of_its_oxygens_on_Hf": 0.45}}, "Si_O_Si_bridges": 41, "oxygens_on_one_Si": 14, "O_O_bonds": 0}, "structure_from_the_learned_potentials": {"cell_angstrom": [10.5, 10.5, 30.0], "elements": "Si O O Si O O O O O O O O O O Si O O O O Si O Si O Si O O O Si O O Si O Si Si O O O O O Si O O Si Si Si Si Si O O O O O O Si Si O O O Si Si Si Si O O O O O O Si Si O O O O Hf O O Hf Hf O O Hf O O O O O Hf Hf O O Hf Hf O O Hf O O O O O Hf O O O Hf Hf Hf O O Hf O O O Hf O O O O O O O O Hf O Hf Hf Hf Hf O O O O O O O O Hf Hf Hf Hf O O O Zr O O O O O O O O Zr Zr O O Zr O Zr Zr O Zr O O O O O Zr O Zr O O Zr Zr O O O Zr O", "tags": "100111110011010010000000101011011001100100010100000110010011110011111001221221222221111112221121211121212221121212221122112211212111221212221111111111111111111111111111111111111111", "positions_angstrom": [[5.583, 5.548, 9.684], [6.033, 1.217, 6.069], [3.886, 8.082, 8.385], [3.129, 4.875, 11.621], [0.964, 1.748, 11.555], [10.264, 7.079, 11.217], [9.953, 0.726, 9.633], [6.651, 4.438, 10.252], [4.447, 2.524, 7.796], [1.002, 2.716, 5.033], [3.206, 3.292, 11.863], [7.693, 2.527, 11.644], [8.086, 0.843, 7.755], [1.643, 7.9, 9.624], [3.244, 1.565, 8.326], [6.092, 9.52, 7.602], [1.486, 5.134, 11.517], [9.304, 9.105, 7.804], [6.905, 5.936, 5.798], [1.547, 9.244, 5.636], [5.449, 5.414, 8.048], [9.769, 4.477, 8.265], [0.288, 3.91, 7.165], [2.596, 6.413, 5.759], [7.707, 1.638, 14.374], [10.462, 9.365, 5.357], [6.605, 0.163, 12.776], [6.982, 0.121, 6.772], [0.527, 6.352, 17.626], [4.094, 5.292, 10.367], [2.14, 1.703, 5.647], [9.081, 8.836, 15.137], [5.695, 7.013, 15.354], [4.805, 9.402, 8.572], [7.857, 9.764, 5.703], [8.853, 3.454, 9.196], [10.434, 1.387, 15.887], [8.753, 5.523, 7.575], [1.642, 5.239, 5.161], [2.581, 1.897, 11.42], [5.622, 3.816, 5.897], [9.032, 7.354, 5.74], [8.516, 5.862, 6.011], [7.808, 1.297, 12.734], [4.952, 2.414, 6.245], [10.407, 0.568, 11.204], [9.152, 8.893, 6.169], [4.192, 6.049, 5.74], [2.104, 0.169, 5.095], [2.278, 7.878, 5.054], [9.487, 4.816, 5.15], [2.872, 1.77, 9.849], [0.569, 9.62, 11.286], [5.515, 5.344, 6.412], [2.284, 7.912, 8.137], [5.161, 9.579, 10.134], [2.138, 6.531, 7.314], [2.01, 1.713, 7.283], [8.88, 10.344, 8.79], [1.041, 8.108, 11.125], [0.02, 5.506, 10.901], [8.074, 3.762, 10.623], [3.814, 0.082, 8.163], [1.738, 9.137, 7.24], [0.189, 5.272, 9.32], [9.233, 0.624, 12.333], [6.198, 6.975, 10.145], [3.298, 0.845, 12.43], [2.861, 0.566, 13.969], [0.465, 4.179, 5.575], [3.65, 2.209, 5.298], [8.018, 9.625, 9.942], [7.389, 10.145, 24.901], [2.141, 3.134, 24.918], [7.645, 8.267, 20.787], [2.141, 10.138, 24.906], [4.584, 6.631, 24.967], [2.28, 8.558, 20.934], [6.013, 3.134, 23.427], [9.828, 3.138, 24.964], [7.388, 3.141, 24.895], [0.768, 10.139, 23.435], [9.83, 6.641, 24.958], [2.655, 1.891, 14.913], [5.821, 6.369, 16.877], [8.547, 6.683, 16.512], [3.699, 1.034, 18.984], [4.952, 9.991, 19.671], [10.28, 3.17, 19.395], [2.141, 6.641, 24.917], [4.584, 3.129, 24.962], [0.77, 3.14, 23.444], [2.504, 4.644, 20.943], [9.884, 9.728, 17.415], [10.153, 4.889, 23.149], [4.925, 6.904, 18.776], [2.177, 8.386, 22.955], [3.526, 10.242, 21.141], [6.307, 10.037, 21.294], [6.254, 1.113, 19.224], [7.425, 8.388, 22.95], [10.386, 6.662, 19.571], [10.152, 8.39, 23.143], [1.015, 1.423, 19.163], [2.18, 4.891, 22.962], [8.683, 8.389, 24.532], [3.433, 1.381, 24.54], [7.466, 1.485, 20.801], [1.282, 6.673, 21.244], [7.427, 4.896, 22.946], [2.453, 1.418, 20.74], [4.584, 10.131, 24.965], [8.902, 6.534, 21.006], [9.83, 10.139, 24.958], [8.68, 1.389, 24.529], [7.424, 1.39, 22.943], [6.355, 6.674, 21.316], [3.633, 5.412, 19.438], [10.152, 1.392, 23.145], [4.897, 1.382, 23.143], [4.024, 8.042, 20.161], [8.794, 3.081, 20.762], [4.902, 4.885, 23.152], [3.433, 8.381, 24.54], [9.075, 1.773, 18.442], [7.515, 4.908, 20.799], [8.68, 4.889, 24.532], [10.313, 10.184, 19.36], [6.014, 10.135, 23.432], [1.001, 3.088, 21.24], [6.51, 8.394, 19.092], [0.977, 10.22, 21.238], [2.177, 1.394, 22.955], [4.9, 8.383, 23.15], [1.874, 5.236, 15.599], [7.39, 6.64, 24.911], [4.574, 9.137, 17.827], [0.771, 6.64, 23.44], [6.019, 6.635, 23.437], [3.436, 4.882, 24.545], [1.821, 1.949, 16.688], [3.553, 5.575, 12.999], [8.75, 10.295, 20.571], [1.116, 4.829, 19.47], [8.431, 7.177, 14.137], [6.773, 3.167, 17.32], [7.705, 8.036, 12.615], [6.687, 6.127, 14.464], [9.179, 4.709, 11.425], [8.807, 4.015, 16.084], [0.999, 8.474, 19.38], [1.415, 10.354, 13.933], [3.32, 3.298, 17.438], [6.173, 0.101, 14.915], [5.04, 2.189, 17.854], [5.158, 1.277, 16.177], [10.262, 6.23, 14.204], [6.716, 8.69, 10.994], [6.364, 3.191, 21.305], [3.313, 8.818, 16.357], [8.165, 8.715, 17.149], [4.144, 7.304, 14.975], [0.36, 9.781, 15.485], [1.958, 7.76, 12.407], [3.291, 6.958, 17.479], [2.012, 10.39, 16.774], [6.379, 5.344, 19.131], [8.963, 4.918, 18.921], [8.571, 1.959, 16.485], [3.568, 3.033, 20.905], [10.349, 5.345, 16.037], [7.51, 0.127, 16.546], [0.671, 3.59, 17.311], [2.347, 5.167, 17.694], [2.24, 6.635, 14.033], [6.419, 8.522, 15.496], [8.972, 8.146, 19.075], [1.589, 8.104, 15.464], [7.457, 5.053, 17.405], [4.026, 10.064, 14.638]]}, "structure_after_r2SCAN": {"cell_angstrom": [10.5, 10.5, 30.0], "elements": "Si O O Si O O O O O O O O O O Si O O O O Si O Si O Si O O O Si O O Si O Si Si O O O O O Si O O Si Si Si Si Si O O O O O O Si Si O O O Si Si Si Si O O O O O O Si Si O O O O Hf O O Hf Hf O O Hf O O O O O Hf Hf O O Hf Hf O O Hf O O O O O Hf O O O Hf Hf Hf O O Hf O O O Hf O O O O O O O O Hf O Hf Hf Hf Hf O O O O O O O O Hf Hf Hf Hf O O O Zr O O O O O O O O Zr Zr O O Zr O Zr Zr O Zr O O O O O Zr O Zr O O Zr Zr O O O Zr O", "tags": "100111110011010010000000101011011001100100010100000110010011110011111001221221222221111112221121211121212221121212221122112211212111221212221111111111111111111111111111111111111111", "positions_angstrom": [[5.626, 5.586, 9.654], [6.033, 1.217, 6.069], [3.886, 8.082, 8.385], [3.232, 4.838, 11.519], [1.052, 1.721, 11.562], [10.325, 7.063, 11.298], [10.032, 0.738, 9.563], [6.72, 4.524, 10.266], [4.447, 2.524, 7.796], [1.002, 2.716, 5.033], [3.262, 3.28, 11.863], [7.724, 2.554, 11.605], [8.086, 0.843, 7.755], [1.583, 7.855, 9.572], [3.244, 1.565, 8.326], [6.092, 9.52, 7.602], [1.584, 5.153, 11.501], [9.304, 9.105, 7.804], [6.905, 5.936, 5.798], [1.547, 9.244, 5.636], [5.449, 5.414, 8.048], [9.769, 4.477, 8.265], [0.288, 3.91, 7.165], [2.596, 6.413, 5.759], [7.856, 1.572, 14.263], [10.462, 9.365, 5.357], [6.708, 0.146, 12.635], [6.982, 0.121, 6.772], [0.847, 6.246, 17.271], [4.126, 5.237, 10.237], [2.14, 1.703, 5.647], [9.377, 8.702, 14.826], [5.962, 6.905, 15.005], [4.805, 9.402, 8.572], [7.857, 9.764, 5.703], [8.879, 3.456, 9.206], [10.689, 1.294, 15.68], [8.753, 5.523, 7.575], [1.642, 5.239, 5.161], [2.658, 1.894, 11.378], [5.622, 3.816, 5.897], [9.032, 7.354, 5.74], [8.516, 5.862, 6.011], [7.894, 1.293, 12.624], [4.952, 2.414, 6.245], [10.489, 0.576, 11.126], [9.152, 8.893, 6.169], [4.192, 6.049, 5.74], [2.104, 0.169, 5.095], [2.278, 7.878, 5.054], [9.487, 4.816, 5.15], [2.842, 1.86, 9.806], [0.589, 9.607, 11.226], [5.515, 5.344, 6.412], [2.284, 7.912, 8.137], [5.155, 9.623, 10.127], [2.138, 6.531, 7.314], [2.01, 1.713, 7.283], [8.91, 10.364, 8.768], [1.086, 8.112, 11.079], [0.089, 5.496, 10.915], [8.114, 3.802, 10.62], [3.814, 0.082, 8.163], [1.738, 9.137, 7.24], [0.188, 5.28, 9.33], [9.317, 0.648, 12.236], [6.18, 7.034, 10.109], [3.505, 0.808, 12.225], [3.12, 0.485, 13.764], [0.465, 4.179, 5.575], [3.65, 2.209, 5.298], [8.045, 9.692, 9.942], [7.912, 10.088, 24.482], [2.664, 3.076, 24.499], [8.086, 8.195, 20.391], [2.664, 10.081, 24.487], [5.107, 6.573, 24.548], [2.732, 8.495, 20.518], [6.536, 3.077, 23.008], [10.351, 3.08, 24.545], [7.911, 3.084, 24.475], [1.291, 10.082, 23.015], [10.353, 6.584, 24.539], [2.934, 1.797, 14.71], [6.083, 6.176, 16.495], [8.844, 6.532, 16.146], [4.041, 0.877, 18.564], [5.393, 9.911, 19.277], [10.686, 3.12, 19.069], [2.664, 6.584, 24.498], [5.107, 3.071, 24.543], [1.293, 3.083, 23.024], [2.983, 4.554, 20.528], [10.143, 9.655, 17.101], [10.676, 4.831, 22.73], [5.311, 6.821, 18.394], [2.7, 8.329, 22.535], [3.992, 10.175, 20.754], [6.78, 9.938, 20.87], [6.592, 1.073, 18.893], [7.948, 8.331, 22.53], [10.82, 6.605, 19.216], [10.675, 8.333, 22.724], [1.407, 1.371, 18.73], [2.703, 4.834, 22.542], [9.206, 8.332, 24.112], [3.956, 1.324, 24.12], [7.981, 1.433, 20.319], [1.768, 6.621, 20.847], [7.95, 4.839, 22.526], [2.901, 1.33, 20.316], [5.107, 10.074, 24.546], [9.376, 6.45, 20.655], [10.353, 10.082, 24.538], [9.203, 1.332, 24.109], [7.947, 1.332, 22.524], [6.819, 6.62, 20.91], [4.076, 5.316, 19.038], [10.675, 1.335, 22.725], [5.42, 1.325, 22.724], [4.48, 7.964, 19.802], [9.293, 3.062, 20.5], [5.425, 4.828, 22.733], [3.956, 8.323, 24.121], [9.338, 1.632, 18.327], [7.981, 4.839, 20.392], [9.203, 4.831, 24.112], [10.72, 10.113, 18.982], [6.538, 10.077, 23.013], [1.502, 3.0, 20.837], [6.949, 8.319, 18.648], [1.45, 10.174, 20.819], [2.7, 1.336, 22.536], [5.424, 8.325, 22.73], [2.173, 5.104, 15.307], [7.913, 6.583, 24.492], [4.954, 9.034, 17.454], [1.294, 6.582, 23.021], [6.542, 6.578, 23.018], [3.959, 4.825, 24.126], [2.085, 1.823, 16.478], [3.788, 5.582, 12.816], [9.214, 10.169, 20.245], [1.528, 4.773, 19.126], [8.727, 7.061, 13.795], [7.133, 3.036, 17.078], [7.862, 8.081, 12.466], [6.966, 6.035, 14.099], [9.242, 4.712, 11.456], [9.101, 3.847, 15.764], [1.419, 8.41, 18.979], [1.676, 10.281, 13.704], [3.579, 3.213, 17.16], [6.376, -0.021, 14.761], [5.325, 2.198, 17.614], [5.434, 1.243, 15.966], [10.611, 6.113, 13.936], [6.72, 8.759, 10.97], [6.846, 3.123, 20.87], [3.571, 8.708, 16.096], [8.446, 8.575, 16.854], [4.414, 7.256, 14.685], [0.61, 9.678, 15.216], [2.141, 7.802, 12.24], [3.595, 6.898, 17.187], [2.267, 10.263, 16.52], [6.782, 5.303, 18.762], [9.327, 4.792, 18.564], [8.814, 1.818, 16.265], [4.046, 2.936, 20.378], [10.638, 5.178, 15.737], [7.77, -0.024, 16.333], [0.95, 3.501, 17.019], [2.683, 5.092, 17.32], [2.389, 6.572, 13.785], [6.725, 8.378, 15.23], [9.386, 8.025, 18.719], [1.834, 8.009, 15.216], [7.766, 4.94, 17.033], [4.281, 9.978, 14.409]]}, "run_times": ["melt and quench of 2 cells with the learned potential PET-MAD, 64 runs (180 atoms): 3,702 to 5,894 s each on 4 vCPUs (AMD EPYC, Intel Xeon).", "r²SCAN relaxation, 128 runs (180 atoms): 91 to 1,520 s each on 16 vCPUs (AMD EPYC, Intel Xeon).", "HSE06 single point, 4 runs (180 atoms): 464 to 622 s each on 16 vCPUs (AMD EPYC)."]}